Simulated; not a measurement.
{"material": "amorphous BeO on GaAs", "family": "amorphous insulators on silicon, germanium and other cubic channels", "design": {"channel": "GaAs", "host": "Be", "guest": null, "share": 0.5, "nitrogen": 0}, "what": "one periodic stack of amorphous BeO and GaAs(001), with two interfaces", "formula": "Be96Ga48As40O108", "method": "A stack is periodic, with two abrupt interfaces on GaAs(001), and has no native oxide, interlayer, hydrogen or fixed charge. Both of the channel's faces end in Ga. The insulator has just enough extra anions to take the electrons of the faces' cut bonds. The insulator was melted and quenched between the faces by the learned potential PET-MAD, with every mass set to 25 u, under restraints that keep the channel whole, its back bonds free of anions, the anions apart and the film unpolarised. Then r²SCAN relaxed it for up to about eight steps at one k-point, with the channel's inner planes held, and lined up the two sides by the potentials at their atoms. The insulator's edges are medians over 6 cells of the glass alone, which PET-MAD quenched and r²SCAN relaxed. They are from PBE0 with 1/ε∞ of exact exchange, in one snapshot of PET-MAD's zero-point and 300 K vibrations. The channel's edges are HSE06's at r²SCAN's lattice, with the valence edge raised as spin–orbit coupling raises r²SCAN's. The code is our DFT code, but for the channel's lattice and spin–orbit shift and the glass's ε∞, which are VASP's.", "check_against_measurements": {"summary": "This method failed its check, against internal photoemission from one group on 12 channels and photoemission from seven groups on silicon. Between channels, a change in the insulator's conduction edge over the channel's valence edge was 0.68 eV off (root mean square), where 0.5 was allowed and predicting no change gives 0.70. A change of insulator was 0.69 eV off for electrons, against 0.64, and 0.87 for holes, against 0.92. Without silica, both were about twice as far off as predicting no change. Against internal photoemission, the conduction edges of insulators other than silica lay 0.5 eV too low on silicon, on average, and 0.5 eV too high on germanium. Barriers for holes were 0.7 eV too high on average, and Al₂O₃'s and HfO₂'s on silicon 0.9 to 2.3 eV too high. Nine of the alloy channels weren't compared, SiGe among them. The channel's gap, which the barrier for electrons subtracts, is unchecked, as are the density, the permittivity and the bonds.", "properties": {}}, "caveats": ["The potential feels no long-range field, and it sets where the ions near the interface end up, and so the interface's dipole. Melting eight pairs again in r²SCAN moved their mean barriers by up to 0.7 eV, and the standard errors leave that out.", "A stack has a gap if r²SCAN gives it over 0.3 eV at its one k-point. The others are averaged in, and the mean is unsound if they are the majority.", "By our own rule, a cell is partly crystallised if its cations' strongest Bragg peak is over half a perfect crystal's. Glassy ones have 0.15 to 0.4 of it, and some lie between.", "The hybrid's gaps of these glasses can miss those of real films by about 2 eV either way. Silica's is 9.9 eV against a measured 8.9 (Afanas'ev and Stesmans, 2000)."], "this_stack": {"electron_barrier_ev": 2.673, "hole_barrier_ev": 4.43, "r2scan_gap_at_one_k_point_ev": 1.794}, "mean_of_all_stacks": {"electron_barrier_ev": 3.435, "hole_barrier_ev": 3.668, "percent_with_a_gap": 100.0}, "partly_crystallised": false, "strongest_bragg_peak_of_the_cations": 0.13, "mean_atom_of_the_channel_faces": {"bonds_to_insulator_anions": 2.062, "bonds_to_insulator_cations": 0.438, "bonds_along_the_face": 0.0, "share_with_under_four_bonds": 0.0}, "largest_force_left_ev_angstrom": 0.096, "quench_ps": 15.0, "structure_from_learned_potential": {"lattice_angstrom": [[11.336, 0.0, 0.0], [0.0, 11.336, 0.0], [0.0, 0.0, 30.113]], "sites_fractional": [["Ga", 0.0358, 0.0069, 0.468], ["Ga", 0.2393, 0.236, 0.4771], ["Ga", 0.9845, 0.4741, 0.4673], ["Ga", 0.286, 0.7847, 0.4713], ["Ga", 0.4874, 0.9896, 0.4624], ["Ga", 0.7607, 0.2612, 0.4716], ["Ga", 0.5079, 0.5427, 0.4928], ["Ga", 0.7327, 0.7455, 0.475], ["As", 0.1311, 0.3692, 0.4251], ["As", 0.3728, 0.1341, 0.4233], ["As", 0.1397, 0.8742, 0.4199], ["As", 0.3866, 0.6273, 0.4287], ["As", 0.617, 0.381, 0.43], ["As", 0.8791, 0.119, 0.4273], ["As", 0.6272, 0.871, 0.4214], ["As", 0.8749, 0.6297, 0.4277], ["Ga", 1.0, 0.2477, 0.3775], ["Ga", 0.2551, 0.0068, 0.3747], ["Ga", 0.9999, 0.7487, 0.3775], ["Ga", 0.2549, 0.5036, 0.3793], ["Ga", 0.5066, 0.2578, 0.3782], ["Ga", 0.7534, 0.0007, 0.3772], ["Ga", 0.5007, 0.7468, 0.3762], ["Ga", 0.7466, 0.4974, 0.3802], ["As", 0.125, 0.125, 0.3294], ["As", 0.375, 0.375, 0.3294], ["As", 0.125, 0.625, 0.3294], ["As", 0.375, 0.875, 0.3294], ["As", 0.625, 0.125, 0.3294], ["As", 0.875, 0.375, 0.3294], ["As", 0.625, 0.625, 0.3294], ["As", 0.875, 0.875, 0.3294], ["Ga", 0.0, 0.0, 0.2823], ["Ga", 0.25, 0.25, 0.2823], ["Ga", 0.0, 0.5, 0.2823], ["Ga", 0.25, 0.75, 0.2823], ["Ga", 0.5, 0.0, 0.2823], ["Ga", 0.75, 0.25, 0.2823], ["Ga", 0.5, 0.5, 0.2823], ["Ga", 0.75, 0.75, 0.2823], ["As", 0.125, 0.375, 0.2353], ["As", 0.375, 0.125, 0.2353], ["As", 0.125, 0.875, 0.2353], ["As", 0.375, 0.625, 0.2353], ["As", 0.625, 0.375, 0.2353], ["As", 0.875, 0.125, 0.2353], ["As", 0.625, 0.875, 0.2353], ["As", 0.875, 0.625, 0.2353], ["Ga", 0.0, 0.25, 0.1882], ["Ga", 0.25, 0.0, 0.1882], ["Ga", 0.0, 0.75, 0.1882], ["Ga", 0.25, 0.5, 0.1882], ["Ga", 0.5, 0.25, 0.1882], ["Ga", 0.75, 0.0, 0.1882], ["Ga", 0.5, 0.75, 0.1882], ["Ga", 0.75, 0.5, 0.1882], ["As", 0.125, 0.125, 0.1412], ["As", 0.375, 0.375, 0.1412], ["As", 0.125, 0.625, 0.1412], ["As", 0.375, 0.875, 0.1412], ["As", 0.625, 0.125, 0.1412], ["As", 0.875, 0.375, 0.1412], ["As", 0.625, 0.625, 0.1412], ["As", 0.875, 0.875, 0.1412], ["Ga", 0.9965, 0.0035, 0.0922], ["Ga", 0.2501, 0.2525, 0.0939], ["Ga", 0.9953, 0.5063, 0.0955], ["Ga", 0.2546, 0.7536, 0.0933], ["Ga", 0.5024, 0.9957, 0.0968], ["Ga", 0.7489, 0.2553, 0.0915], ["Ga", 0.4995, 0.5, 0.0915], ["Ga", 0.7566, 0.7475, 0.0947], ["As", 0.1248, 0.3922, 0.0498], ["As", 0.3755, 0.1163, 0.0525], ["As", 0.1259, 0.8773, 0.0459], ["As", 0.3887, 0.6428, 0.0442], ["As", 0.62, 0.3719, 0.0408], ["As", 0.8821, 0.1415, 0.0415], ["As", 0.6365, 0.8814, 0.0524], ["As", 0.883, 0.6289, 0.0447], ["Ga", 0.0267, 0.2628, 0.9967], ["Ga", 0.2282, 0.0266, 0.003], ["Ga", 0.0233, 0.7438, 0.9955], ["Ga", 0.2341, 0.5361, 0.0063], ["Ga", 0.497, 0.2167, 0.9991], ["Ga", 0.7296, 0.0305, 0.0045], ["Ga", 0.5417, 0.7564, 0.9978], ["Ga", 0.7402, 0.5195, 0.9995], ["O", 0.7755, 0.7828, 0.6011], ["O", 0.4159, 0.366, 0.6934], ["O", 0.7184, 0.718, 0.6726], ["O", 0.574, 0.2037, 0.8942], ["Be", 0.6276, 0.657, 0.7066], ["Be", 0.9582, 0.5909, 0.5629], ["Be", 0.513, 0.566, 0.6313], ["Be", 0.5598, 0.209, 0.7899], ["Be", 0.9453, 0.3443, 0.8311], ["Be", 0.9594, 0.065, 0.7511], ["Be", 0.5256, 0.713, 0.5866], ["O", 0.8189, 0.3018, 0.8081], ["O", 0.0662, 0.9263, 0.5238], ["O", 0.1976, 0.2284, 0.9075], ["Be", 0.7411, 0.64, 0.6269], ["Be", 0.8149, 0.7192, 0.7114], ["O", 0.6066, 0.6144, 0.8912], ["O", 0.4157, 0.1891, 0.7619], ["Be", 0.9737, 0.2355, 0.584], ["O", 0.9159, 0.1331, 0.7086], ["Be", 0.9562, 0.4245, 0.7084], ["O", 0.0352, 0.6394, 0.8505], ["Be", 0.6283, 0.0131, 0.7552], ["O", 0.5895, 0.4522, 0.5358], ["O", 0.5561, 0.0282, 0.5155], ["O", 0.5891, 0.9096, 0.6562], ["O", 0.5081, 0.8631, 0.9532], ["O", 0.1147, 0.1919, 0.6608], ["O", 0.2536, 0.8371, 0.6055], ["Be", 0.3171, 0.5625, 0.7761], ["O", 0.8218, 0.9544, 0.6573], ["Be", 0.6906, 0.2651, 0.9012], ["O", 0.2761, 0.0007, 0.7393], ["Be", 0.878, 0.4302, 0.5383], ["O", 0.4389, 0.7737, 0.8706], ["O", 0.6794, 0.1005, 0.7147], ["O", 0.0928, 0.1393, 0.7768], ["Be", 0.0501, 0.0169, 0.6086], ["Be", 0.7094, 0.6351, 0.9268], ["Be", 0.7163, 0.6171, 0.7988], ["Be", 0.7868, 0.9498, 0.7988], ["O", 0.3829, 0.1372, 0.8534], ["Be", 0.3654, 0.5448, 0.5835], ["Be", 0.4215, 0.5091, 0.716], ["Be", 0.3543, 0.2854, 0.7304], ["Be", 0.7797, 0.7758, 0.8616], ["Be", 0.8612, 0.776, 0.5604], ["Be", 0.9379, 0.19, 0.9077], ["O", 0.5291, 0.1401, 0.6514], ["O", 0.59, 0.6989, 0.8083], ["O", 0.2448, 0.272, 0.8206], ["O", 0.555, 0.8371, 0.5692], ["Be", 0.3082, 0.9493, 0.6918], ["Be", 0.5446, 0.386, 0.5763], ["O", 0.0552, 0.3662, 0.7992], ["Be", 0.1542, 0.2669, 0.7763], ["O", 0.0037, 0.3263, 0.9385], ["O", 0.2069, 0.4253, 0.654], ["O", 0.6971, 0.001, 0.581], ["O", 0.3059, 0.0405, 0.6538], ["Be", 0.4689, 0.9374, 0.5417], ["O", 0.783, 0.7461, 0.9115], ["O", 0.3491, 0.6942, 0.7934], ["O", 0.9331, 0.7814, 0.7039], ["Be", 0.6989, 0.8626, 0.5635], ["O", 0.1392, 0.6448, 0.9701], ["Be", 0.1079, 0.3249, 0.6416], ["O", 0.5477, 0.9826, 0.8884], ["Be", 0.5974, 0.9784, 0.943], ["O", 0.6079, 0.0782, 0.8045], ["Be", 0.4924, 0.8527, 0.6995], ["O", 0.3795, 0.2732, 0.9614], ["O", 0.8876, 0.4492, 0.8625], ["O", 0.007, 0.0732, 0.9247], ["O", 0.1781, 0.0544, 0.5875], ["O", 0.8165, 0.2543, 0.9151], ["O", 0.0755, 0.8654, 0.8896], ["O", 0.8208, 0.553, 0.5535], ["Be", 0.5588, 0.4184, 0.7882], ["Be", 0.2201, 0.1394, 0.6371], ["O", 0.4162, 0.6636, 0.6157], ["Be", 0.7996, 0.0876, 0.6837], ["Be", 0.2531, 0.6173, 0.5373], ["Be", 0.5767, 0.4867, 0.8941], ["Be", 0.3766, 0.3962, 0.9365], ["O", 0.0674, 0.4897, 0.7251], ["Be", 0.2367, 0.7732, 0.7818], ["Be", 0.5291, 0.3214, 0.8716], ["Be", 0.8103, 0.0537, 0.6121], ["Be", 0.006, 0.9347, 0.9252], ["Be", 0.5463, 0.6949, 0.8577], ["Be", 0.2543, 0.1749, 0.8613], ["O", 0.6478, 0.6454, 0.977], ["Be", 0.5744, 0.0399, 0.683], ["O", 0.6296, 0.3002, 0.7585], ["O", 0.7338, 0.6634, 0.7478], ["O", 0.293, 0.2916, 0.5286], ["O", 0.7341, 0.9488, 0.9514], ["O", 0.3866, 0.5877, 0.5335], ["O", 0.9727, 0.3495, 0.6633], ["Be", 0.1959, 0.4412, 0.7077], ["O", 0.765, 0.1605, 0.6393], ["Be", 0.4796, 0.8645, 0.9037], ["Be", 0.762, 0.4234, 0.681], ["O", 0.8009, 0.5109, 0.6449], ["Be", 0.6573, 0.2362, 0.7155], ["Be", 0.7456, 0.2705, 0.5697], ["O", 0.8649, 0.3765, 0.4903], ["Be", 0.7551, 0.3741, 0.7684], ["Be", 0.1565, 0.9272, 0.8564], ["O", 0.5921, 0.0958, 0.9776], ["O", 0.6894, 0.4771, 0.8], ["Be", 0.6482, 0.7763, 0.7648], ["Be", 0.1502, 0.0278, 0.7531], ["O", 0.2297, 0.6615, 0.8822], ["O", 0.625, 0.2895, 0.592], ["Be", 0.1525, 0.5532, 0.6278], ["Be", 0.49, 0.1081, 0.8807], ["Be", 0.4141, 0.1172, 0.6256], ["Be", 0.9088, 0.4398, 0.6242], ["O", 0.0219, 0.4924, 0.5283], ["O", 0.8283, 0.413, 0.726], ["Be", 0.9343, 0.8799, 0.6665], ["Be", 0.9893, 0.21, 0.6784], ["O", 0.2885, 0.5577, 0.721], ["Be", 0.1504, 0.5628, 0.8549], ["O", 0.4619, 0.4194, 0.8993], ["Be", 0.7577, 0.4131, 0.8411], ["O", 0.1893, 0.7191, 0.5152], ["O", 0.6336, 0.6467, 0.5059], ["O", 0.2129, 0.8295, 0.8281], ["Be", 0.1383, 0.0366, 0.5384], ["Be", 0.3422, 0.3645, 0.6423], ["O", 0.4283, 0.0055, 0.5885], ["Be", 0.3809, 0.2337, 0.8147], ["O", 0.7434, 0.9052, 0.8452], ["O", 0.157, 0.7498, 0.7416], ["Be", 0.8633, 0.1755, 0.8172], ["Be", 0.8658, 0.3947, 0.9181], ["Be", 0.2935, 0.9677, 0.6047], ["Be", 0.2209, 0.6021, 0.9291], ["O", 0.872, 0.0569, 0.7935], ["Be", 0.6638, 0.0784, 0.5388], ["Be", 0.6401, 0.2202, 0.636], ["O", 0.0186, 0.5211, 0.6076], ["Be", 0.0814, 0.7913, 0.5327], ["O", 0.4623, 0.5163, 0.7675], ["Be", 0.6334, 0.9883, 0.8457], ["O", 0.9861, 0.726, 0.5588], ["Be", 0.1434, 0.0911, 0.9133], ["O", 0.0422, 0.9512, 0.7444], ["Be", 0.206, 0.6654, 0.7053], ["Be", 0.1186, 0.3417, 0.9098], ["Be", 0.24, 0.2668, 0.5726], ["O", 0.6547, 0.3303, 0.6766], ["O", 0.1586, 0.0628, 0.8569], ["Be", 0.0413, 0.8208, 0.7324], ["O", 0.5421, 0.5434, 0.6839], ["O", 0.7867, 0.8334, 0.5224], ["O", 0.2562, 0.0422, 0.9426], ["O", 0.8724, 0.3339, 0.5793], ["O", 0.9485, 0.1007, 0.5943], ["Be", 0.2644, 0.1931, 0.953], ["O", 0.4977, 0.3157, 0.8201], ["O", 0.1328, 0.1199, 0.4976], ["O", 0.0442, 0.8992, 0.6367], ["O", 0.2205, 0.5379, 0.5793], ["O", 0.8107, 0.6665, 0.8324], ["O", 0.2266, 0.3235, 0.7366], ["Be", 0.5574, 0.9491, 0.6063], ["Be", 0.1094, 0.744, 0.8685], ["O", 0.7946, 0.499, 0.9424], ["Be", 0.326, 0.7555, 0.6383], ["O", 0.1794, 0.6786, 0.654], ["O", 0.2066, 0.5163, 0.804], ["Be", 0.0967, 0.4776, 0.7741], ["Be", 0.1801, 0.3912, 0.8309], ["Be", 0.1397, 0.8024, 0.6296], ["O", 0.2886, 0.4952, 0.9501], ["O", 0.7069, 0.8993, 0.7616], ["O", 0.1671, 0.1823, 0.9939], ["Be", 0.7234, 0.849, 0.6483], ["O", 0.3854, 0.8941, 0.4993], ["O", 0.6635, 0.3876, 0.8776], ["O", 0.1461, 0.4382, 0.8774], ["Be", 0.3196, 0.7392, 0.8485], ["O", 0.4994, 0.9845, 0.7266], ["Be", 0.0653, 0.1279, 0.8281], ["Be", 0.5426, 0.4027, 0.6794], ["O", 0.317, 0.2369, 0.6172], ["O", 0.4426, 0.4433, 0.6104], ["Be", 0.1, 0.4509, 0.5693], ["Be", 0.68, 0.562, 0.5477], ["Be", 0.397, 0.0578, 0.7473], ["Be", 0.4824, 0.6724, 0.7751], ["O", 0.9693, 0.2047, 0.8522], ["O", 0.1037, 0.3087, 0.5854], ["O", 0.7369, 0.1894, 0.527], ["Be", 0.9106, 0.5893, 0.8515], ["O", 0.3627, 0.8271, 0.6819], ["O", 0.619, 0.6131, 0.5993], ["Be", 0.8149, 0.8448, 0.9427], ["O", 0.5366, 0.745, 0.731], ["O", 0.9448, 0.8534, 0.9605]]}, "structure_after_r2scan": {"lattice_angstrom": [[11.336, 0.0, 0.0], [0.0, 11.336, 0.0], [0.0, 0.0, 30.113]], "sites_fractional": [["Ga", 0.0262, 0.0002, 0.4659], ["Ga", 0.2307, 0.2284, 0.4759], ["Ga", 0.9745, 0.4678, 0.4654], ["Ga", 0.2742, 0.7778, 0.4693], ["Ga", 0.4776, 0.9824, 0.4607], ["Ga", 0.7512, 0.253, 0.4697], ["Ga", 0.4971, 0.534, 0.4905], ["Ga", 0.7227, 0.7369, 0.4734], ["As", 0.1258, 0.3658, 0.4248], ["As", 0.3681, 0.1314, 0.4229], ["As", 0.1337, 0.871, 0.4183], ["As", 0.3793, 0.6234, 0.4276], ["As", 0.6101, 0.3774, 0.4294], ["As", 0.8735, 0.1148, 0.4262], ["As", 0.6216, 0.8672, 0.4209], ["As", 0.8692, 0.626, 0.4271], ["Ga", 0.9968, 0.2446, 0.3771], ["Ga", 0.2524, 0.0041, 0.3743], ["Ga", 0.9957, 0.7449, 0.3769], ["Ga", 0.2506, 0.4997, 0.3787], ["Ga", 0.5029, 0.2544, 0.3775], ["Ga", 0.7489, 0.9968, 0.3765], ["Ga", 0.4964, 0.7432, 0.3756], ["Ga", 0.7422, 0.4936, 0.3797], ["As", 0.125, 0.125, 0.3294], ["As", 0.375, 0.375, 0.3294], ["As", 0.125, 0.625, 0.3294], ["As", 0.375, 0.875, 0.3294], ["As", 0.625, 0.125, 0.3294], ["As", 0.875, 0.375, 0.3294], ["As", 0.625, 0.625, 0.3294], ["As", 0.875, 0.875, 0.3294], ["Ga", 0.0, 0.0, 0.2823], ["Ga", 0.25, 0.25, 0.2823], ["Ga", 0.0, 0.5, 0.2823], ["Ga", 0.25, 0.75, 0.2823], ["Ga", 0.5, 0.0, 0.2823], ["Ga", 0.75, 0.25, 0.2823], ["Ga", 0.5, 0.5, 0.2823], ["Ga", 0.75, 0.75, 0.2823], ["As", 0.125, 0.375, 0.2353], ["As", 0.375, 0.125, 0.2353], ["As", 0.125, 0.875, 0.2353], ["As", 0.375, 0.625, 0.2353], ["As", 0.625, 0.375, 0.2353], ["As", 0.875, 0.125, 0.2353], ["As", 0.625, 0.875, 0.2353], ["As", 0.875, 0.625, 0.2353], ["Ga", 0.0, 0.25, 0.1882], ["Ga", 0.25, 0.0, 0.1882], ["Ga", 0.0, 0.75, 0.1882], ["Ga", 0.25, 0.5, 0.1882], ["Ga", 0.5, 0.25, 0.1882], ["Ga", 0.75, 0.0, 0.1882], ["Ga", 0.5, 0.75, 0.1882], ["Ga", 0.75, 0.5, 0.1882], ["As", 0.125, 0.125, 0.1412], ["As", 0.375, 0.375, 0.1412], ["As", 0.125, 0.625, 0.1412], ["As", 0.375, 0.875, 0.1412], ["As", 0.625, 0.125, 0.1412], ["As", 0.875, 0.375, 0.1412], ["As", 0.625, 0.625, 0.1412], ["As", 0.875, 0.875, 0.1412], ["Ga", 0.9944, 0.0041, 0.0921], ["Ga", 0.2492, 0.2526, 0.094], ["Ga", 0.9951, 0.506, 0.0955], ["Ga", 0.2531, 0.7534, 0.0934], ["Ga", 0.5011, 0.9963, 0.0964], ["Ga", 0.7465, 0.2549, 0.0912], ["Ga", 0.4991, 0.4986, 0.0912], ["Ga", 0.7557, 0.7476, 0.0944], ["As", 0.1249, 0.3913, 0.0498], ["As", 0.3691, 0.113, 0.0516], ["As", 0.1206, 0.8737, 0.046], ["As", 0.3861, 0.6408, 0.0441], ["As", 0.6137, 0.367, 0.0393], ["As", 0.8771, 0.1394, 0.0407], ["As", 0.6331, 0.8787, 0.0515], ["As", 0.8779, 0.6244, 0.0442], ["Ga", 0.0199, 0.2661, 0.9976], ["Ga", 0.2189, 0.0243, 0.0029], ["Ga", 0.0179, 0.7375, 0.9964], ["Ga", 0.2318, 0.5342, 0.0059], ["Ga", 0.4887, 0.2103, 0.9972], ["Ga", 0.7247, 0.0264, 0.0029], ["Ga", 0.5369, 0.7515, 0.9975], ["Ga", 0.7344, 0.5147, 0.9987], ["O", 0.7617, 0.7712, 0.5994], ["O", 0.4011, 0.3538, 0.6917], ["O", 0.7038, 0.7056, 0.6708], ["O", 0.567, 0.1949, 0.8933], ["Be", 0.6126, 0.6441, 0.7046], ["Be", 0.9456, 0.5807, 0.5609], ["Be", 0.4993, 0.5556, 0.6296], ["Be", 0.5487, 0.197, 0.7888], ["Be", 0.9318, 0.3318, 0.8294], ["Be", 0.9418, 0.0492, 0.7478], ["Be", 0.5114, 0.7004, 0.5835], ["O", 0.8062, 0.289, 0.8058], ["O", 0.0541, 0.9163, 0.5216], ["O", 0.1808, 0.223, 0.9069], ["Be", 0.7261, 0.6269, 0.6252], ["Be", 0.8009, 0.7057, 0.7094], ["O", 0.5977, 0.6056, 0.8899], ["O", 0.4012, 0.1772, 0.761], ["Be", 0.96, 0.224, 0.5816], ["O", 0.9008, 0.1202, 0.7061], ["Be", 0.9413, 0.4123, 0.7062], ["O", 0.02, 0.6296, 0.8535], ["Be", 0.6132, 0.0006, 0.7531], ["O", 0.5767, 0.4421, 0.534], ["O", 0.5439, 0.0191, 0.5144], ["O", 0.5743, 0.8977, 0.6543], ["O", 0.5011, 0.8557, 0.9521], ["O", 0.1001, 0.18, 0.6587], ["O", 0.239, 0.8242, 0.6041], ["Be", 0.3, 0.5529, 0.7745], ["O", 0.8068, 0.9417, 0.656], ["Be", 0.684, 0.2565, 0.901], ["O", 0.2619, 0.9894, 0.7371], ["Be", 0.867, 0.4204, 0.5359], ["O", 0.429, 0.7653, 0.8693], ["O", 0.6641, 0.0878, 0.7125], ["O", 0.082, 0.127, 0.7759], ["Be", 0.0348, 0.0034, 0.6059], ["Be", 0.7004, 0.6281, 0.9257], ["Be", 0.7034, 0.6047, 0.7969], ["Be", 0.7714, 0.9361, 0.7962], ["O", 0.3716, 0.132, 0.8544], ["Be", 0.3518, 0.5339, 0.5818], ["Be", 0.4071, 0.4964, 0.7147], ["Be", 0.3406, 0.2729, 0.7291], ["Be", 0.7686, 0.765, 0.8597], ["Be", 0.8482, 0.7657, 0.5589], ["Be", 0.9166, 0.1622, 0.9022], ["O", 0.5139, 0.1281, 0.6495], ["O", 0.5761, 0.6859, 0.8066], ["O", 0.2332, 0.2632, 0.8198], ["O", 0.5415, 0.8259, 0.5673], ["Be", 0.2932, 0.9382, 0.69], ["Be", 0.5302, 0.3748, 0.5739], ["O", 0.0428, 0.353, 0.7984], ["Be", 0.1429, 0.2546, 0.7753], ["O", 0.9962, 0.3425, 0.9417], ["O", 0.1925, 0.4132, 0.6525], ["O", 0.6851, 0.9901, 0.5792], ["O", 0.2905, 0.0279, 0.6517], ["Be", 0.4554, 0.9287, 0.5394], ["O", 0.7756, 0.7378, 0.9096], ["O", 0.3362, 0.6825, 0.7915], ["O", 0.9192, 0.7684, 0.7023], ["Be", 0.6859, 0.8523, 0.5618], ["O", 0.1368, 0.6429, 0.9696], ["Be", 0.0936, 0.3131, 0.6398], ["O", 0.5368, 0.9746, 0.8872], ["Be", 0.5896, 0.9699, 0.9426], ["O", 0.5943, 0.0658, 0.8025], ["Be", 0.4778, 0.8402, 0.6984], ["O", 0.3692, 0.2654, 0.9591], ["O", 0.8769, 0.4378, 0.8597], ["O", 0.994, 0.061, 0.9229], ["O", 0.1636, 0.0419, 0.5858], ["O", 0.811, 0.2436, 0.9146], ["O", 0.0707, 0.8561, 0.8889], ["O", 0.8083, 0.5422, 0.5518], ["Be", 0.5452, 0.4076, 0.7869], ["Be", 0.2049, 0.1269, 0.6348], ["O", 0.4029, 0.6531, 0.6144], ["Be", 0.7844, 0.0747, 0.6813], ["Be", 0.2415, 0.6086, 0.5355], ["Be", 0.5696, 0.4774, 0.8932], ["Be", 0.3684, 0.3894, 0.9351], ["O", 0.0523, 0.4763, 0.7238], ["Be", 0.2281, 0.7683, 0.7797], ["Be", 0.521, 0.3116, 0.8704], ["Be", 0.7961, 0.0426, 0.6097], ["Be", 0.9988, 0.923, 0.9248], ["Be", 0.5342, 0.6843, 0.8564], ["Be", 0.2422, 0.1687, 0.8616], ["O", 0.6427, 0.6409, 0.976], ["Be", 0.5596, 0.0276, 0.6808], ["O", 0.6167, 0.2871, 0.7566], ["O", 0.7191, 0.6506, 0.7458], ["O", 0.2831, 0.2844, 0.5277], ["O", 0.7274, 0.9415, 0.9499], ["O", 0.3758, 0.5795, 0.5325], ["O", 0.9582, 0.3371, 0.6612], ["Be", 0.1815, 0.4287, 0.7063], ["O", 0.7506, 0.1487, 0.6374], ["Be", 0.4695, 0.8564, 0.903], ["Be", 0.7466, 0.4102, 0.6788], ["O", 0.7862, 0.4983, 0.643], ["Be", 0.6431, 0.2238, 0.7135], ["Be", 0.7325, 0.2608, 0.5674], ["O", 0.8548, 0.3691, 0.4879], ["Be", 0.7413, 0.3613, 0.7665], ["Be", 0.1529, 0.9182, 0.8553], ["O", 0.5851, 0.0889, 0.9762], ["O", 0.6767, 0.4648, 0.7983], ["Be", 0.6331, 0.7629, 0.7629], ["Be", 0.1361, 0.0167, 0.7512], ["O", 0.2172, 0.6565, 0.881], ["O", 0.6117, 0.2788, 0.59], ["Be", 0.1374, 0.5427, 0.6262], ["Be", 0.4796, 0.1006, 0.881], ["Be", 0.3993, 0.1057, 0.6234], ["Be", 0.8943, 0.4285, 0.6218], ["O", 0.0096, 0.4823, 0.5269], ["O", 0.8133, 0.3998, 0.7238], ["Be", 0.9198, 0.8677, 0.6649], ["Be", 0.9744, 0.1971, 0.6761], ["O", 0.2741, 0.5463, 0.7194], ["Be", 0.138, 0.555, 0.854], ["O", 0.4537, 0.4109, 0.8976], ["Be", 0.7471, 0.4027, 0.8396], ["O", 0.1766, 0.7086, 0.5126], ["O", 0.6232, 0.6373, 0.5041], ["O", 0.2166, 0.8338, 0.8244], ["Be", 0.1273, 0.0256, 0.5361], ["Be", 0.3272, 0.3525, 0.6408], ["O", 0.4132, 0.9931, 0.5868], ["Be", 0.3694, 0.2238, 0.8142], ["O", 0.7297, 0.8933, 0.8429], ["O", 0.1441, 0.7391, 0.7405], ["Be", 0.8496, 0.1619, 0.8132], ["Be", 0.8635, 0.3856, 0.9204], ["Be", 0.2784, 0.9551, 0.603], ["Be", 0.217, 0.5983, 0.9288], ["O", 0.8557, 0.0431, 0.7898], ["Be", 0.6525, 0.0682, 0.5371], ["Be", 0.6256, 0.2079, 0.6338], ["O", 0.0048, 0.5097, 0.606], ["Be", 0.0682, 0.7808, 0.53], ["O", 0.4485, 0.5033, 0.7659], ["Be", 0.6199, 0.9775, 0.8443], ["O", 0.9732, 0.7156, 0.5568], ["Be", 0.1306, 0.0844, 0.9127], ["O", 0.0285, 0.94, 0.7413], ["Be", 0.1901, 0.6534, 0.704], ["Be", 0.1061, 0.3404, 0.9109], ["Be", 0.2274, 0.2576, 0.5709], ["O", 0.6392, 0.3179, 0.6746], ["O", 0.1481, 0.0549, 0.8567], ["Be", 0.0278, 0.8086, 0.7307], ["O", 0.5278, 0.5312, 0.6821], ["O", 0.7744, 0.8245, 0.5213], ["O", 0.2434, 0.0366, 0.9417], ["O", 0.8596, 0.3234, 0.577], ["O", 0.9341, 0.0895, 0.5923], ["Be", 0.2522, 0.1877, 0.9519], ["O", 0.4876, 0.3044, 0.8189], ["O", 0.1246, 0.1107, 0.4959], ["O", 0.0295, 0.8871, 0.6349], ["O", 0.2075, 0.5281, 0.5776], ["O", 0.7989, 0.6551, 0.8301], ["O", 0.2135, 0.3121, 0.7354], ["Be", 0.5406, 0.935, 0.6045], ["Be", 0.0905, 0.7274, 0.8755], ["O", 0.7845, 0.4907, 0.941], ["Be", 0.3155, 0.7463, 0.6364], ["O", 0.1604, 0.6657, 0.653], ["O", 0.1894, 0.508, 0.8024], ["Be", 0.0812, 0.4647, 0.7728], ["Be", 0.1669, 0.3816, 0.83], ["Be", 0.1243, 0.7889, 0.6279], ["O", 0.2844, 0.4911, 0.9492], ["O", 0.6909, 0.886, 0.7592], ["O", 0.1556, 0.1782, 0.9925], ["Be", 0.7091, 0.8369, 0.6463], ["O", 0.3737, 0.8869, 0.497], ["O", 0.6553, 0.3775, 0.8764], ["O", 0.1374, 0.4307, 0.8762], ["Be", 0.3084, 0.7366, 0.8464], ["O", 0.4848, 0.9723, 0.7251], ["Be", 0.0553, 0.1155, 0.8268], ["Be", 0.5271, 0.3905, 0.6767], ["O", 0.3027, 0.225, 0.6155], ["O", 0.429, 0.4322, 0.6088], ["Be", 0.0867, 0.4404, 0.5676], ["Be", 0.6684, 0.5508, 0.545], ["Be", 0.3826, 0.0458, 0.7464], ["Be", 0.4684, 0.6585, 0.7737], ["O", 0.9533, 0.1872, 0.8497], ["O", 0.0905, 0.2979, 0.5835], ["O", 0.7256, 0.1795, 0.5251], ["Be", 0.8965, 0.5772, 0.8509], ["O", 0.3488, 0.8163, 0.6801], ["O", 0.6048, 0.6019, 0.5975], ["Be", 0.8065, 0.8351, 0.9421], ["O", 0.5216, 0.7317, 0.7293], ["O", 0.9371, 0.8419, 0.9594]]}, "definitions": "The barrier for holes is the channel's valence edge less the insulator's, and that for electrons is the insulator's conduction edge less the channel's. By our own rule, the glass's valence edge passes over one filled level for every 20 anions, which in oxides usually puts it 0.2 to 0.7 eV under the highest, and with nitrogen can put it further. Its conduction edge passes over up to as many empty levels that are spread over fewer than ten atoms.", "run_times": ["r²SCAN and HSE06 on the channel's crystal in our DFT code (8 atoms): 46 s on 16 vCPUs (Intel Xeon).", "melt, quench and vibrations of the glass with PET-MAD, 6 runs (152 atoms): 3,662 to 5,825 s each on 4 vCPUs (AMD EPYC).", "r²SCAN relaxation of the glass in our DFT code, 6 runs (152 atoms): 61 to 230 s each on 16 vCPUs (AMD EPYC, Intel Xeon).", "levels of the glass in our DFT code, once with HSE06 and twice with dielectric-dependent PBE0, 6 runs (152 atoms): 126 to 235 s each on 16 vCPUs (AMD EPYC, Intel Xeon).", "melt and quench of the insulator on the channel with PET-MAD, 10 runs (292 atoms): 819 to 1,853 s each on 16 vCPUs (AMD EPYC, Intel Xeon).", "r²SCAN relaxation of the stack in our DFT code, 10 runs (292 atoms): 144 to 380 s each on 16 vCPUs (AMD EPYC)."]}